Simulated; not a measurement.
{"formula": "Ti3VO8", "space_group": "C222", "property": "effective masses", "method": {"name": "r²SCAN+U without spin–orbit coupling or phonons, as the bare bands' conductivity masses, averaged over each edge's carriers at 300 K", "program": "The DFT code and BoltzTraP2 26.3.1"}, "notes": ["A carrier's mass is the harmonic mean over directions.", "The distance to the next band is the least at one k-point, among the states within 0.1 eV of the edge.", "A density-of-states mass is that of one band with both spins which would hold as many carriers.", "The moments are held in their order, which a real crystal may have lost at 300 K. Another order, even of nearly the same energy, can halve or double a heavy mass.", "Values are capped at 50 mₑ. A heavier mass is only rough, and the interpolation's noise can make it far too light.", "These masses can depend strongly on the U, and with the same U two codes differed by a quarter in one of our tests. Real carriers in such a crystal may hop as small polarons, which are left out.", "Coordinates of k are in the reciprocal axes of the conventional cell.", "The remaining notes are on the crystal's structure and ground state.", "r²SCAN+U can choose the wrong magnetic order, or give one to a crystal that really has none.", "A U can give moments to a compound with one d electron that really has none, as it does the metal SrVO₃, and VO₂, whose ions really pair."], "caution": "Some of these results are doubtful; see the notes after them.", "structure": {"cell": {"a": 5.329, "b": 9.01, "c": 5.727}, "sites": [["Ti", "2a", 0, 0, 0], ["Ti", "4k", 0.25, 0.25, 0.7541], ["V", "2d", 0, 0, 0.5], ["O", "4g", 0, 0.2217, 0], ["O", "4h", 0, 0.2113, 0.5], ["O", "8l", 0.2388, 0.0347, 0.7508]], "relaxed_in": "r²SCAN+U (U = 1.4 eV on Ti and 1 eV on V)", "starting_structure": "a calculated one from the Alexandria database"}, "values": {"electron_mass_mₑ": 5.9, "electron_masses_by_direction_mₑ": {"along c": 3.3, "along b": 6.8, "along a": 18}, "electron_density_of_states_mass_mₑ": 3.9, "effective_density_of_conduction_states_at_300_K_per_cm3": 1.9e+20, "conduction_bottom_at": "zone-boundary point k = (0, 0, 0.5)", "distance_to_the_next_conduction_band_of_its_spin_eV": 0.04, "distance_to_the_conduction_bottom_of_the_other_spin_eV": 0.09, "hole_mass_mₑ": 6.9, "hole_masses_by_direction_mₑ": {"along c": 3.8, "along a": 6.2, "along b": "over 50"}, "hole_density_of_states_mass_mₑ": 6.2, "effective_density_of_valence_states_at_300_K_per_cm3": 3.9e+20, "valence_top_at": "near k = (0.5, 0, 0.5)", "distance_to_the_next_valence_band_of_its_spin_eV": 1.58, "distance_to_the_valence_top_of_the_other_spin_eV": 1.34}, "ground_state": {"method": "r²SCAN+U", "program": "dft", "energy_above_hull_meV_per_atom": 107, "magnetic_order": "ferromagnetic", "kind_of_order_is_decided_in_this_method": false}, "notes_on_the_results": {"notes": ["Holes, whose edge lies at a point near k = (0.5, 0, 0.5): 3.81 mₑ along c, 6.25 along a and 66 along b, with a harmonic mean of 6.86. Their density-of-states mass, that of one band with both spins which would hold as many carriers as all their valleys do, is 6.20 mₑ. At the edge's own wavevector, the next band of its spin lies 2.07 eV lower. Among the states within 0.1 eV of the edge, that vertical distance falls to about 1.58 eV. The other spin's edge lies about 1.34 eV lower.", "HSE06 puts the conduction bottom at Γ, so the electrons' masses may differ from these.", "The gap of these bands, 1.26 eV, is well under HSE06's, 2.58, but HSE06 can overstate the gaps of such compounds, so either may be the nearer.", "The remaining notes are on the crystal's structure and ground state.", "The magnetic order is undecided, since the lowest states are too close to rank with confidence.", "The gap depends on the order: in r²SCAN+U and on the same k-points, another state, with opposed spins and no net moment, has a gap that is 0.09 eV wider."], "on_the_method": {"known_error": "We have no test on magnets or on bands as narrow as its electrons' and holes', whose masses depend strongly on the functional and the U, and whose real carriers often hop as small polarons."}}, "run_times": {"this_property": ["r²SCAN+U single point with band energies, 6 runs (12 atoms, 288 k-points, spin-polarised): from 12 s (bands at 9 k-points) to 30 s (bands at 320 k-points) on 16 vCPUs, summing to 2.3 min.", "r²SCAN+U single point with band energies (12 atoms, 288 k-points, bands at 1 k-point, spin-polarised): 30 s on 4 vCPUs (AMD EPYC).", "BoltzTraP2, band interpolation and Boltzmann transport (12 atoms, 5 bands, 468 irreducible k-points): 30 s on 4 vCPUs (Intel Xeon).", "Together these used 41 vCPU-minutes."]}}